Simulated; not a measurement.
{"formula": "Sc2AuZn", "space_group": "P4/mmm", "property": "orbital make-up of the electronic states", "method": {"name": "r²SCAN, with Löwdin's projections of the states", "program": "our DFT code", "known_error": "In our tests on 61 crystals, our DFT code and VASP agreed within 0.05 eV on a centre and 1 point on a share nine times in ten, but another choice of orbitals often changes a share by 10 to 60% of itself, and typically moves a centre by 0.1 eV, or by 0.3 for an early metal's d and 0.7 for a metal's p."}, "notes": ["Our DFT code projects the states on free atoms' orbitals, made orthogonal by Löwdin's method, and our own script averages over energy, so counts and shares are approximate.", "A shell's centre is the mean energy of the middle 80% of its filled states, over all its element's atoms, and its marks are the means around their 10% and 90% points. Its count includes its share of the bonds, so a formally empty shell has one too.", "In our tests against measurement (in arXiv:1505.05245 and arXiv:2007.11150), r²SCAN put the d states of Zn and Cd 1.6 to 3.2 eV too high.", "Energies are from the Fermi level, and states are counted down to −12 eV, or −17 for Sc 3d and Zn 3d. A shell may have gaps between its marks, so its centre is a mean and needn't be a level. Weight in a distant band can pull a mark far out, and the centre too.", "Densities of states are of both spins, and are converged to about 5%, except beside narrow peaks and in dips. Those at the Fermi level are averaged over about 0.1 eV, so beside a steep edge they take in its tail.", "The rest of the states lies in shells that aren't named, such as most elements' outer s, or in no orbital, as between the atoms. Most metals' empty p shells aren't projected on, so their neighbours' counts and shares take in part of that weight.", "The d shell of Sc is wide enough to take in part of the neighbours' states, so its weight in the filled states and at the Fermi level can be too high.", "These states are calculated without spin–orbit coupling, which would split Au 5d."], "values": {"filled_shells": {"Sc 3d": {"electrons_per_atom": 2.0, "centre_eV": -2.01, "lower_mark_eV": -5.6, "upper_mark_eV": -0.3}, "Au 5d": {"electrons_per_atom": 9.6, "centre_eV": -5.26, "lower_mark_eV": -6.0, "upper_mark_eV": -4.2}, "Zn 3d": {"electrons_per_atom": 9.9, "centre_eV": -7.35, "lower_mark_eV": -7.5, "upper_mark_eV": -7.2}}, "states_at_the_fermi_level_per_eV_per_atom": 0.54, "mean_states_per_eV_per_atom_in_ranges_from_the_fermi_level": {"−1.5 to 0 eV": 0.59, "−0.3 to 0 eV": 0.54, "0 to 0.3 eV": 0.61, "0 to 1.5 eV": 1.02}, "shares_at_the_fermi_level_percent": {"Sc 3d": 70, "Au 5d": 3, "Zn 3d": 1, "the rest": 26}, "states_at_the_fermi_level_per_eV_per_atom_of_its_element": {"Sc 3d": 0.75, "Au 5d": 0.072, "Zn 3d": 0.013}}, "structure": {"cell": {"a": 3.377, "c": 6.611}, "sites": [["Sc", "2g", 0, 0, 0.2535], ["Au", "1c", 0.5, 0.5, 0], ["Zn", "1d", 0.5, 0.5, 0.5]], "relaxed_in": "r²SCAN", "starting_structure": "a calculated one from the Open Quantum Materials Database"}, "ground_state": {"method": "r²SCAN", "program": "our DFT code", "energy_above_hull_meV_per_atom": 6, "magnetic_order": "none"}, "notes_on_the_results": {"notes": ["Within 1.5 eV of the Fermi level the density of states, per eV and atom and averaged over about 0.1 eV, is highest (1.55) at +1.20 eV. Within 1.5 eV of the Fermi level it is lowest (0.47) at the lower end of that range.", "The remaining notes are on the crystal's structure and ground state.", "The crystal lies 6 meV per atom above another structure of this formula, one from OQMD in space group P4/mmm too but with its atoms arranged differently."]}, "run_times": {"this_property": ["Our DFT code, r²SCAN single point with density of states (4 atoms, 726 k-points, 3,610-point k-mesh for the density of states): 20 s on 4 vCPUs (AMD EPYC)."]}}